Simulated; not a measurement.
{"formula": "ZrAg2Zn", "space_group": "F-43m", "property": "Bader charges", "method": {"name": "r²SCAN, with Bader's analysis of the density", "program": "our DFT code", "known_error": "In our tests on over 100 crystals, our DFT code's and VASP's mean charges of an element differed by 0.01 e in the median, and by about 0.3 e at most, in perchlorates, where our DFT code's match a calculation with all the electrons."}, "notes": ["Sites are numbered by element in the order of the structure's list, and are given only where an element's atoms differ by 0.05 e or more.", "A Bader charge is not an oxidation state: in a salt it's usually smaller, and in an alloy it also counts how the atoms share the space.", "Our own script averages the atoms' charges, and gives any maximum of the density on a bond between two like atoms of a non-metal or metalloid to those atoms.", "Electrons between the atoms, as in an electride, count as an atom's unless the density has a maximum there."], "values": {"mean_charges_e": {"Zr": 1.5, "Ag": -0.59, "Zn": -0.33}, "charges_of_unlike_sites_e": {"Ag1": -0.47, "Ag2": -0.71}, "mean_basin_volumes_Å3": {"Zr": 15.0, "Ag": 19.3, "Zn": 16.4}}, "structure": {"cell": {"a": 6.539}, "sites": [["Zr", "4a", 0, 0, 0], ["Ag", "4b", 0.5, 0.5, 0.5], ["Ag", "4c", 0.25, 0.25, 0.25], ["Zn", "4d", 0.75, 0.75, 0.75]], "relaxed_in": "r²SCAN", "starting_structure": "a calculated one from the Open Quantum Materials Database"}, "ground_state": {"method": "r²SCAN", "program": "our DFT code", "energy_above_hull_meV_per_atom": 80, "magnetic_order": "none"}, "run_times": {"this_property": ["Our DFT code, r²SCAN single point with Bader charges (4 atoms, 15×15×15 k-mesh): 13 s on 4 vCPUs (AMD EPYC)."]}}